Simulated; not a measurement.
{"series": "Capture at the (-2/-3) level of Li_Zn in crystalline InGaZnO₄, with Ga and Zn ordered in rows, alone and with a neighbouring defect", "what_changes": "the neighbour", "about": "These values are gathered from the members' own records, and the series may have further members that aren't given here. A pair of members is compared in the methods that have both. The methods disagree on it if two put it in opposite orders, each by more than any stated margin, and it's otherwise too close to tell if one is within that margin. Signs are counted likewise. A percentage is null where the mean size is within the margin. Agreement between methods doesn't show that they're right.", "quantities": [{"quantity": "the level above the valence band, in eV", "methods_and_checks": ["DFT, in supercells of 120 to 224 sites, with the screened hybrid HSE06, r²SCAN with 1/ε∞ of exact exchange (DD-r²SCAN), the middle-range hybrid HISS and plain r²SCAN. Each has its own band edges and its own curves, along the line between the two charges' minima. A small v is a vacancy. HSE06's levels passed their lab check, missing 55 measured ones, mostly in Si, Ge and GaN, by 0.13 eV on average (10% of the gap), while HISS's and r²SCAN's failed it. HSE06's differences within a host missed by 0.14 eV, nearly their own mean size, its only three in oxides were about 0.4 eV too shallow, and no gate oxide or silicon nitride was checked."], "members": [{"member": "Li_Zn–v_In", "note": "It lies on site 2 of In's 2 kinds (6 O at a mean 2.19 Å in the crystal). -2 is never the stable charge. Its own record has further notes.", "HSE06": 1.45, "DD-r²SCAN": 2.13, "HISS": 2.03, "r²SCAN": 0.63}, {"member": "Li_Zn–v_Zn", "note": "Its own record has further notes.", "HSE06": 1.82, "DD-r²SCAN": 2.52, "HISS": 2.43, "r²SCAN": 0.93}], "agreement": {"margin": 0.03, "all methods": {"on_each_member's_sign": {"agree": 2, "disagree": 0}, "on_each_pair's_order": {"agree": 1, "disagree": 0}}, "DD-r²SCAN against HSE06": {"on_each_member's_sign": {"agree": 2, "disagree": 0}, "on_each_pair's_order": {"agree": 1, "disagree": 0}, "mean_difference": 0.69, "mean_absolute_difference_as_percent_of_the_mean_size": 42.2, "mean_absolute_difference_in_changes_between_members_as_percent_of_their_mean_size": 5.4}, "HISS against HSE06": {"on_each_member's_sign": {"agree": 2, "disagree": 0}, "on_each_pair's_order": {"agree": 1, "disagree": 0}, "mean_difference": 0.595, "mean_absolute_difference_as_percent_of_the_mean_size": 36.4, "mean_absolute_difference_in_changes_between_members_as_percent_of_their_mean_size": 8.1}, "r²SCAN against HSE06": {"on_each_member's_sign": {"agree": 2, "disagree": 0}, "on_each_pair's_order": {"agree": 1, "disagree": 0}, "mean_difference": -0.855, "mean_absolute_difference_as_percent_of_the_mean_size": 52.3, "mean_absolute_difference_in_changes_between_members_as_percent_of_their_mean_size": 18.9}}}, {"quantity": "the mean of the two charges' relaxation energies, in eV", "methods_and_checks": ["DFT, in supercells of 120 to 224 sites, with the screened hybrid HSE06, r²SCAN with 1/ε∞ of exact exchange (DD-r²SCAN), the middle-range hybrid HISS and plain r²SCAN. Each has its own band edges and its own curves, along the line between the two charges' minima. A small v is a vacancy. These missed their lab check: 20 in HSE06, mostly in GaN, were too large by 0.17 eV on average (53% of their mean), as an offset and not a factor, though changes within a host were good to 28%."], "members": [{"member": "Li_Zn–v_In", "note": "It lies on site 2 of In's 2 kinds (6 O at a mean 2.19 Å in the crystal). -2 is never the stable charge. Its own record has further notes. HSE06's and r²SCAN's rest on an extended curve.", "HSE06": 1.12, "DD-r²SCAN": 1.24, "HISS": 1.32, "r²SCAN": 0.43}, {"member": "Li_Zn–v_Zn", "note": "Its own record has further notes. r²SCAN's rests on an extended curve.", "HSE06": 1.27, "DD-r²SCAN": 1.46, "HISS": 1.56, "r²SCAN": 0.8}], "agreement": {"margin": 0.03, "all methods": {"on_each_member's_sign": {"agree": 2, "disagree": 0}, "on_each_pair's_order": {"agree": 1, "disagree": 0}}, "DD-r²SCAN against HSE06": {"on_each_member's_sign": {"agree": 2, "disagree": 0}, "on_each_pair's_order": {"agree": 1, "disagree": 0}, "mean_difference": 0.155, "mean_absolute_difference_as_percent_of_the_mean_size": 13.0, "mean_absolute_difference_in_changes_between_members_as_percent_of_their_mean_size": 46.7}, "HISS against HSE06": {"on_each_member's_sign": {"agree": 2, "disagree": 0}, "on_each_pair's_order": {"agree": 1, "disagree": 0}, "mean_difference": 0.245, "mean_absolute_difference_as_percent_of_the_mean_size": 20.5, "mean_absolute_difference_in_changes_between_members_as_percent_of_their_mean_size": 60.0}, "r²SCAN against HSE06": {"on_each_member's_sign": {"agree": 2, "disagree": 0}, "on_each_pair's_order": {"agree": 1, "disagree": 0}, "mean_difference": -0.58, "mean_absolute_difference_as_percent_of_the_mean_size": 48.5, "mean_absolute_difference_in_changes_between_members_as_percent_of_their_mean_size": 146.7}}}, {"quantity": "the classical barrier to capturing an electron, in eV, where the level is in the gap and the curves give one under 2.5", "methods_and_checks": ["DFT, in supercells of 120 to 224 sites, with the screened hybrid HSE06, r²SCAN with 1/ε∞ of exact exchange (DD-r²SCAN), the middle-range hybrid HISS and plain r²SCAN. Each has its own band edges and its own curves, along the line between the two charges' minima. A small v is a vacancy. These missed their lab check: half of 16 in HSE06 were 0.12 to 2.3 eV where the measured activation energy is under 0.09, so a high one doesn't show that the real capture is slow."], "members": [{"member": "Li_Zn–v_In", "note": "It lies on site 2 of In's 2 kinds (6 O at a mean 2.19 Å in the crystal). -2 is never the stable charge. Its own record has further notes. HSE06's and r²SCAN's rest on an extended curve.", "HSE06": 0.02, "DD-r²SCAN": 0.08, "HISS": 0.07, "r²SCAN": 0.16}, {"member": "Li_Zn–v_Zn", "note": "Its own record has further notes.", "HSE06": 0.01, "DD-r²SCAN": 0.0, "HISS": 0.0, "r²SCAN": 0.01}], "agreement": {"margin": 0.03, "all methods": {"on_each_member's_sign": {"agree": 0, "disagree": 0, "too_close_to_tell": 2}, "on_each_pair's_order": {"agree": 0, "disagree": 0, "too_close_to_tell": 1}}, "DD-r²SCAN against HSE06": {"on_each_member's_sign": {"agree": 0, "disagree": 0, "too_close_to_tell": 2}, "on_each_pair's_order": {"agree": 0, "disagree": 0, "too_close_to_tell": 1}, "mean_difference": 0.025, "mean_absolute_difference_as_percent_of_the_mean_size": null, "mean_absolute_difference_in_changes_between_members_as_percent_of_their_mean_size": null}, "HISS against HSE06": {"on_each_member's_sign": {"agree": 0, "disagree": 0, "too_close_to_tell": 2}, "on_each_pair's_order": {"agree": 0, "disagree": 0, "too_close_to_tell": 1}, "mean_difference": 0.02, "mean_absolute_difference_as_percent_of_the_mean_size": null, "mean_absolute_difference_in_changes_between_members_as_percent_of_their_mean_size": null}, "r²SCAN against HSE06": {"on_each_member's_sign": {"agree": 0, "disagree": 0, "too_close_to_tell": 2}, "on_each_pair's_order": {"agree": 0, "disagree": 0, "too_close_to_tell": 1}, "mean_difference": 0.07, "mean_absolute_difference_as_percent_of_the_mean_size": null, "mean_absolute_difference_in_changes_between_members_as_percent_of_their_mean_size": null}}}, {"quantity": "the classical barrier to capturing a hole, in eV, where the level is in the gap and the curves give one under 2.5", "methods_and_checks": ["DFT, in supercells of 120 to 224 sites, with the screened hybrid HSE06, r²SCAN with 1/ε∞ of exact exchange (DD-r²SCAN), the middle-range hybrid HISS and plain r²SCAN. Each has its own band edges and its own curves, along the line between the two charges' minima. A small v is a vacancy. These missed their lab check: half of 16 in HSE06 were 0.12 to 2.3 eV where the measured activation energy is under 0.09, so a high one doesn't show that the real capture is slow."], "members": [{"member": "Li_Zn–v_In", "note": "It lies on site 2 of In's 2 kinds (6 O at a mean 2.19 Å in the crystal). -2 is never the stable charge. Its own record has further notes. HSE06's, DD-r²SCAN's, HISS's and r²SCAN's rest on an extended curve.", "HSE06": 0.06, "HISS": 0.14, "r²SCAN": 0.06}, {"member": "Li_Zn–v_Zn", "note": "Its own record has further notes. HSE06's, DD-r²SCAN's, HISS's and r²SCAN's rest on an extended curve."}]}]}